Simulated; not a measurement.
{"material": "amorphous SiO₂/largely crystalline HfO₂ with an oxide layer of 75% Dy and 25% Sr", "family": "dipole layers between amorphous silica and largely crystalline hafnia", "design": {"dopant": "Dy", "codopant": "Sr", "share": 25}, "added_cations_1e14_per_cm2": {"Dy": 5.44, "Sr": 1.81}, "method": "Learned potentials made this structure. NEP89 quenched the two films, and PET-MAD relaxed them, and then, with every mass set to 25 u, melted the middle of the stack at 5000 K, held it at 3200 K for 4.5 ps, cooled it to 1400 K in 9 ps and then to 100 K, and relaxed it. r²SCAN in our DFT code at 500 eV (PAW, Γ point, dipole correction) then relaxed it for up to 12 steps, towards 0.12 eV/Å. Atoms tagged 0 stayed where the potentials put them, and those tagged 2 moved as one body. The undoped stacks' and crystalline oxides' values were calculated beforehand in our DFT code, with the same PAW files. A threshold shift is the vacuum step of a blank, which is the same stack with a layer of HfO₂, less this stack's. The learned potential is poor for open 4f shells, so it melted Y in place of Dy, and only the DFT relaxation tells the two apart. There Dy is trivalent, with its 4f electrons held in the core, so their levels are left out of the gap.", "check_against_measurements": "This method missed its check: for six elements, differences between mean shifts were 0.32 V off, where 0.25 was allowed and predicting no change gives 0.44. That supports a large change's direction, and not its size. The other quantities are unchecked. Measured with Dy alone, in other stacks: about −0.25 V from a 1 nm cap, of which an unknown share reached the interface (Van Elshocht et al., Journal of Vacuum Science and Technology B 27, 209, 2009). Measured with Sr alone, in other stacks: the most negative of five caps of unknown dose (Kirsch et al., Applied Physics Letters, 2008), whose shifts were 0.25 to 0.6 V in size (Sivasubramani et al., VLSI Symposium 2007).", "limits": "There is no silicon channel, gate metal or fixed charge, and the layer was put at the interface by hand. The potentials have no explicit long-range electrostatics. PET-MAD's energies favour large dipoles more than r²SCAN's do, so it probably exaggerates differences between layers. The slab's free faces can set its gap. The melt's height is fixed by an assumed volume for each oxide, which the added thickness mostly repeats.", "note": "This is one small glass. Its step scatters from glass to glass by 0.6 to 1.2 V, depending on the layer, so only the mean of many is a prediction. A state's shares are as our DFT code divides it among the atoms, and another division would give other shares.", "caution": "Some of these results are doubtful; see the notes after them.", "zero_of_the_shifts": "The blank only adds HfO₂ to HfO₂, which should shift nothing, yet its vacuum step lies 0.26 ± 0.05 V from that of the stack with no layer, for an unknown cause. So the zero of these shifts is unsure by about that much, and those from the blank were mostly more negative than the measured ones.", "threshold_shift_of_all_cells_V": {"mean": -0.654, "standard_error": 0.077, "cells": 128, "mean_from_the_stack_with_no_layer": -0.39}, "r2SCAN": {"vacuum_step_hafnia_less_silica_eV": -1.331, "slab_gap_eV": 3.336, "highest_filled_state_shares": {"Si": 0.03, "O": 0.95, "Hf": 0.0, "Sr": 0.01, "Dy": 0.01}, "lowest_empty_state_shares": {"Si": 0.0, "O": 0.4, "Hf": 0.6, "Sr": 0.0, "Dy": 0.0}, "threshold_shift_V": -0.691, "largest_force_left_eV_per_angstrom": 0.055, "dopants": {"Dy": {"effective_coordination_number": 5.06, "oxygen_bond_angstrom": 2.256, "share_of_its_oxygens_on_Si": 0.46, "share_of_its_oxygens_on_Hf": 0.58}, "Sr": {"effective_coordination_number": 5.61, "oxygen_bond_angstrom": 2.601, "share_of_its_oxygens_on_Si": 0.46, "share_of_its_oxygens_on_Hf": 0.54}}, "Si_O_Si_bridges": 42, "oxygens_on_one_Si": 12, "O_O_bonds": 0}, "structure_from_the_learned_potentials": {"cell_angstrom": [10.5, 10.5, 29.0], "elements": "Si O Si O Si O Si Si O O O Si O Si O O O Si O O O O Si O Si O O O O Si O O O O O O Si Si Si Si Si O O O O O Si O O O O O O O O O Si O O O Si Si O O O Si O Si O O Si Si O O Hf Hf O O Hf O Hf O O O O Hf Hf O Hf O Hf O O Hf O O O O O Hf O Hf O O O O Hf O O O O Hf O O Hf O O Hf Hf O O Hf O Hf Hf O Hf O O O Hf O O O Hf O O O O O O Hf Hf O O Sr O Dy O Dy Sr Dy O O O O Dy O O O Dy O Dy", "tags": "0101000011111101111111011001100100101110100001111000001000010100110100101212211221211221122211122111212111112212111122111222121212212212221212221111111111111111111", "positions_angstrom": [[3.743, 9.258, 7.207], [4.526, 1.715, 11.051], [0.996, 9.025, 6.366], [2.623, 3.224, 9.715], [5.669, 6.847, 7.373], [3.729, 0.395, 7.421], [1.188, 6.043, 6.046], [9.689, 3.949, 5.815], [8.719, 9.221, 14.852], [0.234, 6.528, 12.282], [6.981, 3.152, 12.326], [8.691, 1.33, 9.236], [1.418, 7.806, 10.318], [1.752, 4.266, 10.53], [6.398, 7.084, 8.798], [1.687, 1.41, 15.879], [2.05, 10.442, 12.63], [0.421, 2.325, 15.754], [0.314, 4.552, 9.827], [8.742, 0.024, 10.179], [0.505, 3.552, 16.879], [1.533, 3.559, 12.019], [3.985, 4.706, 6.168], [0.213, 2.949, 14.198], [0.202, 2.889, 12.579], [5.349, 4.508, 5.242], [6.988, 3.467, 7.076], [8.541, 2.706, 10.11], [0.047, 1.416, 11.927], [10.188, 5.199, 8.481], [9.614, 4.097, 7.442], [7.414, 9.659, 12.318], [8.946, 6.193, 8.765], [3.477, 3.138, 6.406], [2.46, 5.624, 11.044], [4.702, 2.614, 8.488], [3.433, 10.382, 13.481], [2.762, 7.805, 14.382], [4.271, 2.958, 10.015], [4.295, 1.884, 7.103], [8.023, 3.767, 11.242], [2.595, 9.152, 6.058], [4.532, 5.652, 7.418], [8.241, 4.316, 5.11], [0.747, 9.041, 7.977], [4.817, 4.241, 10.753], [1.632, 6.899, 11.639], [8.201, 7.872, 10.618], [9.356, 3.785, 12.289], [8.18, 1.117, 6.071], [0.695, 7.567, 5.699], [9.844, 1.242, 8.081], [0.072, 10.287, 5.878], [0.232, 5.026, 5.229], [1.394, 10.313, 10.134], [2.716, 5.594, 5.643], [6.854, 4.629, 5.924], [5.634, 1.477, 6.291], [7.288, 1.22, 8.482], [9.427, 1.711, 15.823], [9.772, 1.103, 6.429], [8.569, 9.328, 11.254], [5.046, 8.304, 6.871], [3.22, 8.6, 8.6], [7.62, 5.248, 10.693], [7.708, 6.59, 9.717], [6.85, 6.189, 6.434], [1.737, 8.956, 9.258], [0.929, 5.877, 7.657], [10.278, 2.436, 5.631], [0.795, 10.484, 11.635], [7.044, 1.832, 6.986], [6.214, 1.554, 17.002], [2.98, 3.003, 21.878], [8.047, 0.205, 15.884], [1.731, 6.495, 23.464], [5.834, 4.75, 23.888], [6.762, 0.971, 19.606], [5.812, 10.262, 18.032], [0.585, 4.746, 23.89], [1.732, 2.998, 23.464], [8.408, 10.199, 17.791], [8.229, 2.997, 21.878], [1.601, 1.865, 19.136], [8.689, 2.946, 18.296], [9.643, 8.245, 22.36], [6.981, 2.998, 23.464], [3.026, 9.383, 14.721], [3.26, 2.967, 19.673], [0.587, 8.246, 23.884], [4.394, 8.25, 22.36], [5.508, 9.999, 22.074], [4.24, 4.85, 20.226], [4.05, 5.45, 16.139], [6.278, 9.495, 16.175], [0.587, 1.248, 23.887], [8.228, 6.501, 21.877], [9.427, 1.356, 20.232], [7.888, 6.571, 18.822], [6.197, 3.519, 17.322], [3.028, 4.751, 23.836], [5.99, 6.298, 19.399], [0.257, 6.494, 22.074], [7.185, 1.308, 14.342], [1.212, 7.467, 19.606], [6.502, 4.167, 19.288], [8.228, 9.935, 19.729], [9.41, 8.396, 20.268], [0.259, 2.998, 22.074], [2.978, 9.997, 21.876], [6.552, 8.848, 19.311], [9.644, 4.746, 22.361], [4.108, 3.256, 17.836], [2.492, 4.717, 15.136], [0.951, 5.56, 16.172], [1.646, 4.449, 19.502], [8.278, 1.251, 23.836], [1.73, 9.996, 23.461], [9.822, 6.551, 19.547], [4.119, 1.32, 20.284], [5.05, 3.802, 15.526], [9.644, 1.248, 22.36], [5.836, 1.248, 23.889], [6.98, 6.499, 23.463], [7.698, 2.659, 19.933], [3.029, 8.248, 23.834], [2.717, 6.254, 19.568], [3.028, 1.25, 23.829], [4.157, 7.038, 14.857], [8.275, 4.749, 23.832], [4.394, 4.749, 22.361], [7.613, 4.225, 16.133], [8.279, 8.248, 23.836], [8.228, 9.999, 21.879], [0.103, 3.154, 18.984], [5.508, 2.998, 22.075], [2.979, 6.498, 21.877], [5.837, 8.251, 23.887], [9.607, 4.609, 20.227], [0.255, 9.997, 22.074], [2.62, 7.578, 12.766], [4.396, 1.248, 22.358], [6.982, 9.998, 23.465], [5.508, 6.5, 22.073], [10.172, 6.23, 17.634], [2.322, 10.037, 19.518], [10.098, 9.35, 11.968], [3.783, 1.657, 16.221], [5.675, 5.85, 17.45], [8.208, 3.209, 14.368], [4.023, 3.878, 12.945], [8.1, 6.241, 16.55], [1.367, 7.34, 15.086], [7.514, 6.862, 14.468], [9.783, 5.629, 15.109], [4.772, 9.693, 12.868], [9.7, 7.437, 13.895], [2.674, 6.053, 17.487], [3.98, 1.35, 13.954], [3.923, 0.002, 17.703], [6.039, 1.006, 12.404], [4.328, 7.487, 19.701], [6.333, 8.563, 14.192]]}, "structure_after_r2SCAN": {"cell_angstrom": [10.5, 10.5, 29.0], "elements": "Si O Si O Si O Si Si O O O Si O Si O O O Si O O O O Si O Si O O O O Si O O O O O O Si Si Si Si Si O O O O O Si O O O O O O O O O Si O O O Si Si O O O Si O Si O O Si Si O O Hf Hf O O Hf O Hf O O O O Hf Hf O Hf O Hf O O Hf O O O O O Hf O Hf O O O O Hf O O O O Hf O O Hf O O Hf Hf O O Hf O Hf Hf O Hf O O O Hf O O O Hf O O O O O O Hf Hf O O Sr O Dy O Dy Sr Dy O O O O Dy O O O Dy O Dy", "tags": "0101000011111101111111011001100100101110100001111000001000010100110100101212211221211221122211122111212111112212111122111222121212212212221212221111111111111111111", "positions_angstrom": [[3.743, 9.258, 7.207], [4.416, 1.725, 11.044], [0.996, 9.025, 6.366], [2.596, 3.228, 9.653], [5.669, 6.847, 7.373], [3.729, 0.395, 7.421], [1.188, 6.043, 6.046], [9.689, 3.949, 5.815], [8.488, 9.076, 14.685], [0.109, 6.444, 12.17], [6.938, 3.057, 12.261], [8.691, 1.31, 9.225], [1.36, 7.739, 10.252], [1.717, 4.23, 10.504], [6.398, 7.084, 8.798], [1.537, 1.199, 15.758], [1.932, 10.4, 12.64], [0.285, 2.121, 15.628], [0.282, 4.524, 9.816], [8.732, -0.028, 10.119], [0.31, 3.34, 16.755], [1.482, 3.478, 11.966], [3.985, 4.706, 6.168], [0.114, 2.818, 14.117], [0.128, 2.832, 12.501], [5.349, 4.508, 5.242], [6.988, 3.467, 7.076], [8.547, 2.69, 10.075], [-0.039, 1.372, 11.831], [10.188, 5.199, 8.481], [9.614, 4.097, 7.442], [7.309, 9.64, 12.209], [8.946, 6.193, 8.765], [3.477, 3.138, 6.406], [2.406, 5.58, 11.048], [4.702, 2.614, 8.488], [3.34, 10.236, 13.416], [2.592, 7.688, 14.346], [4.23, 2.964, 9.998], [4.295, 1.884, 7.103], [7.972, 3.721, 11.201], [2.595, 9.152, 6.058], [4.532, 5.652, 7.418], [8.241, 4.316, 5.11], [0.747, 9.041, 7.977], [4.778, 4.238, 10.744], [1.523, 6.841, 11.584], [8.172, 7.819, 10.636], [9.298, 3.752, 12.245], [8.18, 1.117, 6.071], [0.695, 7.567, 5.699], [9.844, 1.242, 8.081], [0.072, 10.287, 5.878], [0.232, 5.026, 5.229], [1.384, 10.266, 10.135], [2.716, 5.594, 5.643], [6.854, 4.629, 5.924], [5.634, 1.477, 6.291], [7.288, 1.22, 8.482], [9.3, 1.496, 15.666], [9.772, 1.103, 6.429], [8.516, 9.303, 11.211], [5.046, 8.304, 6.871], [3.22, 8.6, 8.6], [7.578, 5.207, 10.662], [7.695, 6.56, 9.708], [6.85, 6.189, 6.434], [1.73, 8.922, 9.252], [0.929, 5.877, 7.657], [10.278, 2.436, 5.631], [0.718, 10.436, 11.606], [7.044, 1.832, 6.986], [6.011, 1.318, 16.912], [2.667, 2.645, 21.723], [7.867, 0.045, 15.787], [1.418, 6.137, 23.309], [5.522, 4.392, 23.733], [6.503, 0.619, 19.481], [5.583, 9.988, 17.878], [0.272, 4.388, 23.736], [1.419, 2.64, 23.309], [8.264, 9.934, 17.657], [7.917, 2.639, 21.724], [1.317, 1.56, 18.962], [8.412, 2.623, 18.124], [9.33, 7.888, 22.205], [6.669, 2.64, 23.31], [2.929, 9.256, 14.674], [2.976, 2.652, 19.524], [0.274, 7.888, 23.73], [4.081, 7.892, 22.205], [5.196, 9.641, 21.92], [3.951, 4.507, 20.089], [3.848, 5.264, 16.043], [6.1, 9.317, 16.004], [0.274, 0.89, 23.732], [7.916, 6.143, 21.723], [9.134, 1.017, 20.08], [7.684, 6.254, 18.688], [5.993, 3.298, 17.204], [2.715, 4.393, 23.681], [5.795, 6.054, 19.305], [-0.056, 6.136, 21.92], [7.024, 1.213, 14.282], [0.972, 7.163, 19.502], [6.278, 3.902, 19.184], [7.989, 9.607, 19.576], [9.132, 8.049, 20.116], [-0.054, 2.64, 21.919], [2.665, 9.639, 21.722], [6.329, 8.494, 19.076], [9.331, 4.388, 22.206], [3.89, 2.979, 17.722], [2.298, 4.541, 15.018], [0.761, 5.353, 16.056], [1.356, 4.169, 19.356], [7.966, 0.893, 23.681], [1.417, 9.638, 23.306], [9.604, 6.218, 19.424], [3.82, 0.994, 20.117], [4.851, 3.617, 15.44], [9.331, 0.89, 22.206], [5.523, 0.89, 23.735], [6.667, 6.141, 23.308], [7.43, 2.326, 19.776], [2.716, 7.89, 23.68], [2.481, 5.953, 19.466], [2.715, 0.892, 23.674], [3.95, 6.86, 14.792], [7.963, 4.391, 23.678], [4.081, 4.391, 22.206], [7.411, 4.038, 16.023], [7.966, 7.89, 23.681], [7.915, 9.642, 21.724], [-0.167, 2.857, 18.82], [5.195, 2.64, 21.921], [2.666, 6.14, 21.723], [5.524, 7.893, 23.732], [9.311, 4.258, 20.073], [-0.058, 9.639, 21.92], [2.443, 7.56, 12.727], [4.083, 0.89, 22.204], [6.669, 9.64, 23.31], [5.195, 6.142, 21.918], [9.949, 5.996, 17.495], [2.071, 9.718, 19.334], [10.027, 9.31, 11.942], [3.627, 1.416, 16.118], [5.442, 5.622, 17.371], [8.136, 3.077, 14.281], [3.956, 3.743, 12.927], [7.904, 6.042, 16.417], [1.187, 7.199, 15.025], [7.371, 6.682, 14.321], [9.597, 5.428, 14.971], [4.651, 9.559, 12.75], [9.554, 7.272, 13.807], [2.453, 5.821, 17.379], [3.921, 1.193, 13.886], [3.707, -0.282, 17.547], [5.913, 0.917, 12.373], [4.079, 7.21, 19.677], [6.264, 8.435, 14.022]]}, "notes_on_the_results": {"known_limit": "Where our DFT code holds a lanthanide's 4f shell in the core, it uses pslibrary's PAW files with an added f projector. That projector was set by agreement with VASP, so a repeat in VASP isn't wholly independent. "}, "run_times": ["melt and quench of 2 cells with the learned potential PET-MAD, 64 runs (163 atoms): 3,008 to 5,317 s each on 4 vCPUs (AMD EPYC, Intel Xeon).", "r²SCAN relaxation in our DFT code, 128 runs (163 atoms): 132 to 800 s each on 16 vCPUs (AMD EPYC, Intel Xeon).", "HSE06 single point in our DFT code, 4 runs (163 atoms): 485 to 1,202 s each on 16 vCPUs (AMD EPYC, Intel Xeon)."]}